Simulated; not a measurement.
{"formula": "Rb3K2ReO6", "space_group": "C2/m", "property": "refractive index and optical absorption", "method": {"name": "r²SCAN by independent particles, moved to HSE06's gap, without excitons, local fields, phonons or spin–orbit coupling", "program": "dft", "known_error": "In our tests on 54 crystals with direct gaps over 1.2 eV, it missed the refractive index measured below the gap by 3% on average, while Abbe numbers were about a quarter too high, and absorption near the edge was often only half the measured."}, "notes": ["If p, d or f levels of Re form a band edge, spin–orbit coupling mixes them, which can brighten a weak or forbidden transition, though not one that parity forbids.", "The onsets share the error of HSE06's gap. In our tests on 25 oxides of early transition metals to which it gave 2 to 4 eV, HSE06 missed the measured gap, mostly an edge of absorption, by 0.4 eV on average, and was usually too wide.", "Coordinates of k are in the reciprocal axes of the conventional cell.", "The remaining notes are on the crystal's structure and ground state.", "The gap in r²SCAN is typically 20 to 30% too narrow, by our tests."], "caution": "Some of these results are doubtful; see the notes after them.", "structure": {"cell": {"a": 6.398, "b": 10.981, "c": 6.413, "beta": 109.29}, "sites": [["Rb", "2a", 0, 0, 0], ["Rb", "4g", 0, 0.3282, 0], ["K", "4h", 0, 0.1659, 0.5], ["Re", "2d", 0, 0.5, 0.5], ["O", "4i", 0.3197, 0, 0.6834], ["O", "8j", 0.1822, 0.3777, 0.6801]], "relaxed_in": "r²SCAN", "starting_structure": "a calculated one from the Open Quantum Materials Database"}, "values": {"refractive_index_at_long_wavelengths": 1.92, "electronic_permittivity": 3.71, "refractive_index_at_589_nm": 2.0, "refractive_index_at_589_nm_by_polarisation": {"along b": 1.99, "at 4° from a": 1.99, "nearly perpendicular to the ab plane": 2.03}, "birefringence_at_long_wavelengths": 0.03, "birefringence_at_589_nm": 0.039, "abbe_number": 16, "onset_of_direct_absorption_at_1_per_μm_eV": 4.04, "onset_above_band_gap_eV": 0.29, "onset_of_direct_absorption_at_10_per_μm_eV": 4.33, "direct_absorption_at_589_nm_per_μm": 0, "efficiency_of_an_ideal_solar_cell_0.5_μm_thick_by_direct_absorption_percent": 0.0}, "ground_state": {"method": "r²SCAN", "program": "dft", "energy_above_hull_meV_per_atom": 0, "magnetic_order": "none"}, "notes_on_the_results": {"notes": ["Every transition is moved up by 0.97 eV, which makes the least direct gap 3.77 eV, as in HSE06. The band gap in HSE06 is 3.75 eV, and without phonons nothing is absorbed between the two.", "The transition across r²SCAN's least direct gap, at the zone-boundary point k = (0, 1, 0), is forbidden or nearly so: its Kane energy 2|p|²/m is under 0.01 eV. The first transition at that point whose mean Kane energy is 1 eV or more lies 1.02 eV higher.", "The polarisations' onsets lie close together: their spread, from where one reaches 1 per μm to where all do, is 0.02 eV.", "Up to 11 eV, the mean ε₂, smoothed by 0.1 eV, has peaks of 11 at 4.8 eV, 2.9 at 6.2 eV, 2.2 at 8.5 eV and 2.8 at 9.9 eV.", "Spin–orbit coupling, which is left out, narrows the least direct gap by 0.07 eV, and may move the onsets by as much."]}, "run_times": {"this_property": ["HSE06 single point with band energies (12 atoms, 45 k-points, bands at 5 k-points): 16 s on 16 vCPUs (AMD EPYC).", "r²SCAN single point with independent-particle optics (12 atoms, 84 k-points, 96 bands, k·p interpolation between the k-points): 31 s on 4 vCPUs (AMD EPYC).", "r²SCAN single point with independent-particle optics (12 atoms, 84 k-points, 1 k-point for the optics, 27 empty bands): 12 s on 4 vCPUs (AMD EPYC).", "Together these used 7.1 vCPU-minutes."]}}